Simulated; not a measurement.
{"material": "amorphous Ta₂O₅ on GaSb", "family": "amorphous insulators on silicon, germanium and other cubic channels", "design": {"channel": "GaSb", "host": "Ta", "guest": null, "share": 0.4, "nitrogen": 0}, "what": "band alignment of amorphous Ta₂O₅ and GaSb(001), as the mean of 10 stacks", "method": "A stack is periodic, with two abrupt interfaces on GaSb(001), and has no native oxide, interlayer, hydrogen or fixed charge. Both of the channel's faces end in Ga. The insulator has just enough extra anions to take the electrons of the faces' cut bonds. The insulator was melted and quenched between the faces by the learned potential PET-MAD, with every mass set to 25 u, under restraints that keep the channel whole, its back bonds free of anions, the anions apart and the film unpolarised. Then r²SCAN relaxed it for up to about eight steps at one k-point, with the channel's inner planes held, and lined up the two sides by the potentials at their atoms. The insulator's edges are medians over 6 cells of the glass alone, which PET-MAD quenched and r²SCAN relaxed. They are from PBE0 with 1/ε∞ of exact exchange, in one snapshot of PET-MAD's zero-point and 300 K vibrations. The channel's edges are HSE06's at r²SCAN's lattice, with the valence edge raised as spin–orbit coupling raises r²SCAN's. The code is our DFT code, but for the channel's lattice and spin–orbit shift and the glass's ε∞, which are VASP's. The optical permittivity is from r²SCAN in VASP.", "check_against_measurements": {"summary": "This method failed its check, against internal photoemission from one group on 12 channels and photoemission from seven groups on silicon. Between channels, a change in the insulator's conduction edge over the channel's valence edge was 0.68 eV off (root mean square), where 0.5 was allowed and predicting no change gives 0.70. A change of insulator was 0.69 eV off for electrons, against 0.64, and 0.87 for holes, against 0.92. Without silica, both were about twice as far off as predicting no change. Against internal photoemission, the conduction edges of insulators other than silica lay 0.5 eV too low on silicon, on average, and 0.5 eV too high on germanium. Barriers for holes were 0.7 eV too high on average, and Al₂O₃'s and HfO₂'s on silicon 0.9 to 2.3 eV too high. Nine of the alloy channels weren't compared, SiGe among them. The channel's gap, which the barrier for electrons subtracts, is unchecked, as are the density, the permittivity and the bonds.", "properties": {}}, "caveats": ["The potential feels no long-range field, and it sets where the ions near the interface end up, and so the interface's dipole. Melting eight pairs again in r²SCAN moved their mean barriers by up to 0.7 eV, and the standard errors leave that out.", "A stack has a gap if r²SCAN gives it over 0.3 eV at its one k-point. The others are averaged in, and the mean is unsound if they are the majority.", "By our own rule, a cell is partly crystallised if its cations' strongest Bragg peak is over half a perfect crystal's. Glassy ones have 0.15 to 0.4 of it, and some lie between.", "The hybrid's gaps of these glasses can miss those of real films by about 2 eV either way. Silica's is 9.9 eV against a measured 8.9 (Afanas'ev and Stesmans, 2000)."], "percent_of_stacks_with_a_gap": 100.0, "channel_gap_ev": 0.516, "values": {"electron_barrier_ev": 1.364, "hole_barrier_ev": 3.799, "insulator_gap_ev": 5.679, "density_g_cm3": 6.855, "optical_permittivity": 3.909}, "standard_errors_of_sampling": {"electron_barrier_ev": 0.094, "hole_barrier_ev": 0.101, "insulator_gap_ev": 0.109, "density_g_cm3": 0.17, "optical_permittivity": 0.118}, "standard_deviation_between_stacks_ev": 0.25, "with_the_glass_edges_from": {"r2scan": {"electron_barrier_ev": 0.643, "hole_barrier_ev": 2.854}, "hse06": {"electron_barrier_ev": 1.021, "hole_barrier_ev": 3.531}, "dielectric_dependent_pbe0_at_rest": {"electron_barrier_ev": 1.406, "hole_barrier_ev": 3.958}}, "partly_crystallised_but_counted_with_the_rest": {"stacks": "0 of 10", "cells_of_the_glass": "0 of 6"}, "definitions": "The barrier for holes is the channel's valence edge less the insulator's, and that for electrons is the insulator's conduction edge less the channel's. By our own rule, the glass's valence edge passes over one filled level for every 20 anions, which in oxides usually puts it 0.2 to 0.7 eV under the highest, and with nitrogen can put it further. Its conduction edge passes over up to as many empty levels that are spread over fewer than ten atoms.", "run_times": ["r²SCAN and HSE06 on the channel's crystal in our DFT code (8 atoms): 64 s on 16 vCPUs (AMD EPYC).", "melt, quench and vibrations of the glass with PET-MAD, 6 runs (98 atoms): 900 to 1,981 s each on 4 vCPUs (AMD EPYC, Intel Xeon).", "r²SCAN relaxation of the glass in our DFT code, 6 runs (98 atoms): 135 to 507 s each on 16 vCPUs (AMD EPYC, Intel Xeon).", "levels of the glass in our DFT code, once with HSE06 and twice with dielectric-dependent PBE0, 6 runs (98 atoms): 205 to 414 s each on 16 vCPUs (AMD EPYC).", "melt and quench of the insulator on the channel with PET-MAD, 10 runs (247 atoms): 1,082 to 1,344 s each on 16 vCPUs (AMD EPYC).", "r²SCAN relaxation of the stack in our DFT code, 10 runs (247 atoms): 300 to 1,404 s each on 16 vCPUs (AMD EPYC, Intel Xeon)."]}